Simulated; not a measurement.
{"formula": "Sc6MnNi5", "space_group": "Pmma", "property": "electric field gradients and quadrupole couplings", "method": {"name": "r²SCAN", "program": "our DFT code", "known_error": "In our tests on 74 crystals, none a known magnet or with a U, 83 quadrupole couplings lay typically 10% from the measured ones, but small ones can be far off, and in four salts with nearly degenerate d orbitals Fe's Mössbauer splittings were mostly 1.6 to 3 times too large."}, "notes": ["The gradients are for atoms at rest. Vzz is the tensor's principal value of largest size. A coupling is the size of eQVzz/h, for the isotope's tabulated quadrupole moment Q (Stone, IAEA, INDC(NDS)-0833, 2021). A site's number counts its element's sites in the structure's order.", "The gradients are those of the magnetic state, whose order, uneven filling of the orbitals or slight distortion can give a site a gradient or an asymmetry that the structure's symmetry forbids. Where it makes a site's atoms differ, the largest is given. An NQR line leaves out the hyperfine field of that order, which would split it.", "The remaining notes are on the crystal's structure and ground state.", "r²SCAN can give a metal moments that are too large, or that the real one lacks, and can choose the wrong order."], "caution": "Some of these results are doubtful; see the notes after them.", "structure": {"cell": {"a": 4.493, "b": 6.384, "c": 13.58}, "sites": [["Sc", "4k", 0.25, 0.2532, 0.0775], ["Sc", "4k", 0.25, 0.256, 0.421], ["Sc", "4k", 0.25, 0.2642, 0.7482], ["Mn", "2e", 0.25, 0, 0.2472], ["Ni", "2e", 0.25, 0, 0.5877], ["Ni", "2e", 0.25, 0, 0.8959], ["Ni", "2f", 0.25, 0.5, 0.2479], ["Ni", "2f", 0.25, 0.5, 0.5802], ["Ni", "2f", 0.25, 0.5, 0.9154]], "relaxed_in": "r²SCAN", "starting_structure": "a calculated one from the Alexandria database"}, "values": {"sites": {"Sc1": {"Vzz_1e21_V_per_m2": 0.67, "asymmetry": 0.28, "Vzz_axis": "towards a neighbouring Ni", "isotope": "45Sc", "quadrupole_coupling_size_MHz": 3.57, "highest_NQR_line_MHz": 0.759}, "Sc2": {"Vzz_1e21_V_per_m2": 0.35, "asymmetry": 0.08, "Vzz_axis": "at 16° to its shortest bond (to Ni)", "isotope": "45Sc", "quadrupole_coupling_size_MHz": 1.86, "highest_NQR_line_MHz": 0.398}, "Sc3": {"Vzz_1e21_V_per_m2": -1.09, "asymmetry": 0.01, "Vzz_axis": "at 25° to its shortest bond (to Ni)", "isotope": "45Sc", "quadrupole_coupling_size_MHz": 5.79, "highest_NQR_line_MHz": 1.24}, "Mn": {"Vzz_1e21_V_per_m2": -0.86, "asymmetry": 0.41, "isotope": "55Mn", "quadrupole_coupling_size_MHz": 6.9, "highest_NQR_line_MHz": 2.01}, "Ni1": {"Vzz_1e21_V_per_m2": -2.12, "asymmetry": 0.11, "isotope": "61Ni", "quadrupole_coupling_size_MHz": 8.3, "highest_NQR_line_MHz": 4.16}, "Ni2": {"Vzz_1e21_V_per_m2": -1.71, "asymmetry": 0.81, "isotope": "61Ni", "quadrupole_coupling_size_MHz": 6.72, "highest_NQR_line_MHz": 3.7}, "Ni3": {"Vzz_1e21_V_per_m2": -1.32, "asymmetry": 0.6, "isotope": "61Ni", "quadrupole_coupling_size_MHz": 5.19, "highest_NQR_line_MHz": 2.74}, "Ni4": {"Vzz_1e21_V_per_m2": -0.47, "asymmetry": 0.24, "isotope": "61Ni", "quadrupole_coupling_size_MHz": 1.84, "highest_NQR_line_MHz": 0.929}, "Ni5": {"Vzz_1e21_V_per_m2": -0.31, "asymmetry": 0.7, "isotope": "61Ni", "quadrupole_coupling_size_MHz": 1.21, "highest_NQR_line_MHz": 0.651}}}, "ground_state": {"method": "r²SCAN", "program": "our DFT code", "energy_above_hull_meV_per_atom": 40, "magnetic_order": "antiferromagnetic"}, "notes_on_the_results": {"notes": ["At Sc2, a coarser mesh of k-points changes the gradient by 11%.", "The gradient at Ni1, Ni2, Ni3, Ni4 and Ni5 is less sure than the known error says. In our repeats of gradients over 0.3 × 10²¹ V/m² that passed our other checks, our DFT code's and VASP's sizes differed by over a quarter at 17 of 48 sites of Ni and 12 of 44 of Ir, against 4% of all others.", "At Mn, Ni1, Ni2, Ni3, Ni4 and Ni5, a coarser mesh of k-points may change the gradient by up to a quarter, or by 0.04 × 10²¹ V/m² where it is small.", "Where the asymmetry is near 1, Vzz's sign and axis say little.", "The remaining notes are on the crystal's structure and ground state.", "The crystal's relaxation began in space group Cmmm with 12 atoms in the primitive cell, and didn't keep that symmetry.", "Against the structure on which the magnetic orders were first compared, the lowest one's relaxation shifts atoms by up to 0.16 Å."]}, "run_times": {"this_property": ["Our DFT code, r²SCAN single point with electric field gradients, 2 runs (48 atoms, spin-polarised): 7.0 min (70 k-points) and 8.6 min (140 k-points) on 16 vCPUs."]}}